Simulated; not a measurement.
{"formula": "Ba6BiSb2P", "space_group": "P2_1/c", "property": "band gap under pressure", "method": {"name": "r²SCAN+rVV10, from cells of slightly less and more volume with the shape and atoms relaxed, at 0 K", "program": "dft", "known_error": "In our tests of r²SCAN on nine mostly stiff crystals without moments, the gap's dE/d ln V was on average 1.0 eV from the measured one and its dE/dP 7 meV per GPa, though a soft crystal's error per GPa can be many times that."}, "notes": ["The slopes leave out spin–orbit coupling, which can change them.", "The remaining notes are on the crystal's structure and ground state.", "Without spin–orbit coupling, the gap in r²SCAN+rVV10 of a compound of Pb, Bi or Po can be far wider than the real one, as it is in PbTe and Bi₂Te₃.", "With spin–orbit coupling a gap in r²SCAN+rVV10 is usually too narrow, so it needn't be nearer the real one than the gap without."], "caution": "Some of these results are doubtful; see the notes after them.", "values": {"gap_slope_with_pressure_meV_per_GPa": null, "gap_slope_with_log_volume_eV": null, "least_direct_gap_slope_with_log_volume_eV": -0.04, "hydrostatic_bulk_modulus_GPa": 23.9}, "structure": {"cell": {"a": 8.421, "b": 9.082, "c": 14.518, "beta": 125.22}, "sites": [["Ba", "4e", 0.1284, 0.1771, 0.4326], ["Ba", "4e", 0.2543, 0.6977, 0.4262], ["Ba", "4e", 0.4099, 0.0759, 0.2615], ["Bi", "2a", 0, 0, 0], ["Sb", "4e", 0.22, 0.0816, 0.7485], ["P", "2d", 0.5, 0, 0.5]], "relaxed_in": "r²SCAN+rVV10", "starting_structure": "a calculated one from the Alexandria database"}, "ground_state": {"method": "r²SCAN+rVV10", "program": "dft", "energy_above_hull_meV_per_atom": 67, "band_gap_eV": 0.97, "band_gap_with_spin_orbit_eV": 0.73, "magnetic_order": "none"}, "notes_on_the_results": {"notes": ["With 2% less and more volume (steps of 0.02 in ln V), and the shape and atoms relaxed, the pressure changes by +0.49 and −0.47 GPa, which is a bulk modulus of 23.9 GPa. Each 1% of volume changes a by 0.28%, b by 0.12% and c by 0.56%, and the angles too.", "The r²SCAN+rVV10 gap changes by −3 meV when squeezed and by −10 meV when stretched. Those make no single slope, as the top of the valence bands moves to another k-point when squeezed. The squeezed side alone gives a dE/d ln V of 0.14 eV and the stretched side −0.52, and neither counts as a result.", "The least direct gap changes by −3 meV when squeezed and by −5 meV when stretched, so its dE/d ln V is −0.04 eV and its dE/dP is 1.9 meV per GPa. The two sides differ, so that slope is rough.", "A slope of under 1 eV in the volume is within the method's error, so even its sign is unsure."]}, "run_times": {"this_property": ["r²SCAN+rVV10 relaxation in a fixed cell, 7 runs (20 atoms, 54 k-points): from 23 s (1 step) to 71 s (5 steps) on 16 vCPUs (AMD EPYC), summing to 5.0 min.", "r²SCAN+rVV10 single point with band energies, 3 runs (20 atoms): from 18 s (36 k-points, bands at 21 k-points) to 21 s (24 k-points, bands at 34 k-points) on 16 vCPUs (AMD EPYC), summing to 60 s.", "Together these used 95 vCPU-minutes."]}}